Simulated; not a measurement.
{"material": "amorphous Ba₀.₉Ga₀.₁O₁.₀₅ on 4H-SiC", "family": "amorphous insulators on GaN and silicon carbide", "design": {"channel": "4H-SiC", "host": "Ba", "guest": "Ga", "share": 0.1, "nitrogen": 0}, "what": "one periodic stack of amorphous Ba₀.₉Ga₀.₁O₁.₀₅ and 4H-SiC(0001), with two interfaces", "formula": "Ba37Ga4C120H24O55Si120", "method": "Quenched from the melt with the learned potential PET-MAD, and partly relaxed in r²SCAN with the channel's inner planes held. The barriers use this stack's line-up, HSE06 edges for the channel, and dielectric-dependent PBE0 edges for the vibrating glass. The channel is two mirrored halves, whose backs are capped with hydrogen and face each other across a gap.", "check_against_measurements": {"summary": "Barriers for holes were compared with 18 photoemission values from three groups, mostly of simple oxides on GaN. A change of insulator within one group's values was 0.63 eV off, against 1.03 eV for predicting no change, but among the metal oxides alone it was hardly better than predicting no change. Barriers for electrons failed the same check (1.6 eV off, no better than no change), and oxynitrides, the interface's own dipole and the other properties are unchecked.", "properties": {"barrier for holes": {"bar": "missed, with an error in a change of 0.63 eV, where 0.5 was allowed and predicting no change gives 1.03", "least_change_taken_as_resolved": "0.65 eV"}}, "failed": {"barrier for electrons": "an error in a change of 1.63 eV, against a bar of 0.50 and 1.60 for predicting no change"}}, "known_limit": "Against 12 measured cases on GaN and SiC, ten of this method's conduction edges were within about 0.8 eV, as often high as low. MgO's was about 3 eV too low, and that of an oxide of Al and Ti 1.5 eV too high. So a change in the barrier for electrons between insulators was no better than predicting none.", "caveats": ["By our own rule, a cell is partly crystallised if its cations' strongest Bragg peak is over half a perfect crystal's. Glassy ones have 0.15 to 0.4 of it, and some lie between.", "The hybrid's gaps of these glasses can miss those of real films by about 2 eV either way. Silica's is 9.9 eV against a measured 8.9 (Afanas'ev and Stesmans, 2000), and MgO's barriers on GaN are 2.3 eV for holes and 0.1 for electrons, against a measured 1.2 and 2.8 (Supardan and colleagues, 2019)."], "quench_ps": 13.8, "partly_crystallised": false, "strongest_bragg_peak_of_the_cations": 0.315, "barriers_ev": {"electrons": 0.079, "holes": 0.721}, "r2scan_gap_at_one_k_point_ev": 1.21, "largest_force_left_ev_angstrom": 0.07, "structure_from_learned_potential": {"lattice_angstrom": [[9.228, 5.328, 0.0], [-9.228, 5.328, 0.0], [0.0, 0.0, 52.617]], "sites_fractional": [["Si", 0.0058, 0.5029, 0.5221], ["Si", 0.169, 0.8385, 0.5221], ["Si", 0.9961, 0.9985, 0.5212], ["Si", 0.163, 0.3328, 0.5216], ["Si", 0.3333, 0.667, 0.5119], ["Si", 0.3299, 0.1673, 0.5212], ["Si", 0.4994, 0.4982, 0.5217], ["Si", 0.6645, 0.8285, 0.5198], ["Si", 0.5011, 0.9989, 0.5224], ["Si", 0.6625, 0.3304, 0.5226], ["Si", 0.8345, 0.6644, 0.5211], ["Si", 0.8335, 0.1709, 0.5219], ["C", 0.1677, 0.6709, 0.5084], ["C", 0.3354, 0.0023, 0.5097], ["C", 0.163, 0.1662, 0.509], ["C", 0.3325, 0.498, 0.5093], ["C", 0.5014, 0.8342, 0.5081], ["C", 0.4974, 0.333, 0.5094], ["C", 0.6662, 0.663, 0.5087], ["C", 0.8302, 0.9993, 0.5095], ["C", 0.6649, 0.1657, 0.5095], ["C", 0.8346, 0.4979, 0.51], ["C", 0.9999, 0.8333, 0.5095], ["C", 0.001, 0.3356, 0.5091], ["Si", 0.1656, 0.6674, 0.4722], ["Si", 0.334, 0.0011, 0.4735], ["Si", 0.1655, 0.1661, 0.4732], ["Si", 0.3331, 0.4983, 0.4723], ["Si", 0.5012, 0.835, 0.4719], ["Si", 0.5, 0.3332, 0.4734], ["Si", 0.6671, 0.6656, 0.4729], ["Si", 0.8332, 0.0002, 0.4733], ["Si", 0.6661, 0.1669, 0.4736], ["Si", 0.8331, 0.4988, 0.4737], ["Si", 0.0001, 0.8337, 0.4734], ["Si", 0.9994, 0.3332, 0.4733], ["C", 0.1667, 0.5, 0.4611], ["C", 0.3333, 0.8333, 0.4611], ["C", 0.1667, 1.0, 0.4611], ["C", 0.3333, 0.3333, 0.4611], ["C", 0.5, 0.6667, 0.4611], ["C", 0.5, 0.1667, 0.4611], ["C", 0.6667, 0.5, 0.4611], ["C", 0.8333, 0.8333, 0.4611], ["C", 0.6667, 1.0, 0.4611], ["C", 0.8333, 0.3333, 0.4611], ["C", 0.0, 0.6667, 0.4611], ["C", 0.0, 0.1667, 0.4611], ["Si", 0.1667, 0.5, 0.4251], ["Si", 0.3333, 0.8333, 0.4251], ["Si", 0.1667, 1.0, 0.4251], ["Si", 0.3333, 0.3333, 0.4251], ["Si", 0.5, 0.6667, 0.4251], ["Si", 0.5, 0.1667, 0.4251], ["Si", 0.6667, 0.5, 0.4251], ["Si", 0.8333, 0.8333, 0.4251], ["Si", 0.6667, 1.0, 0.4251], ["Si", 0.8333, 0.3333, 0.4251], ["Si", 0.0, 0.6667, 0.4251], ["Si", 0.0, 0.1667, 0.4251], ["C", 0.1667, 0.6667, 0.4131], ["C", 0.3333, 0.0, 0.4131], ["C", 0.1667, 0.1667, 0.4131], ["C", 0.3333, 0.5, 0.4131], ["C", 0.5, 0.8333, 0.4131], ["C", 0.5, 0.3333, 0.4131], ["C", 0.6667, 0.6667, 0.4131], ["C", 0.8333, 0.0, 0.4131], ["C", 0.6667, 0.1667, 0.4131], ["C", 0.8333, 0.5, 0.4131], ["C", 0.0, 0.8333, 0.4131], ["C", 0.0, 0.3333, 0.4131], ["Si", 0.1667, 0.6667, 0.3773], ["Si", 0.3333, 0.0, 0.3773], ["Si", 0.1667, 0.1667, 0.3773], ["Si", 0.3333, 0.5, 0.3773], ["Si", 0.5, 0.8333, 0.3773], ["Si", 0.5, 0.3333, 0.3773], ["Si", 0.6667, 0.6667, 0.3773], ["Si", 0.8333, 0.0, 0.3773], ["Si", 0.6667, 0.1667, 0.3773], ["Si", 0.8333, 0.5, 0.3773], ["Si", 0.0, 0.8333, 0.3773], ["Si", 0.0, 0.3333, 0.3773], ["C", 1.0, 0.5, 0.3654], ["C", 0.1667, 0.8333, 0.3654], ["C", 0.0, 0.0, 0.3654], ["C", 0.1667, 0.3333, 0.3654], ["C", 0.3333, 0.6667, 0.3654], ["C", 0.3333, 0.1667, 0.3654], ["C", 0.5, 0.5, 0.3654], ["C", 0.6667, 0.8333, 0.3654], ["C", 0.5, 1.0, 0.3654], ["C", 0.6667, 0.3333, 0.3654], ["C", 0.8333, 0.6667, 0.3654], ["C", 0.8333, 0.1667, 0.3654], ["Si", 1.0, 0.5, 0.3294], ["Si", 0.1667, 0.8333, 0.3294], ["Si", 0.0, 0.0, 0.3294], ["Si", 0.1667, 0.3333, 0.3294], ["Si", 0.3333, 0.6667, 0.3294], ["Si", 0.3333, 0.1667, 0.3294], ["Si", 0.5, 0.5, 0.3294], ["Si", 0.6667, 0.8333, 0.3294], ["Si", 0.5, 1.0, 0.3294], ["Si", 0.6667, 0.3333, 0.3294], ["Si", 0.8333, 0.6667, 0.3294], ["Si", 0.8333, 0.1667, 0.3294], ["C", 0.1667, 0.6667, 0.3174], ["C", 0.3333, 0.0, 0.3174], ["C", 0.1667, 0.1667, 0.3174], ["C", 0.3333, 0.5, 0.3174], ["C", 0.5, 0.8333, 0.3174], ["C", 0.5, 0.3333, 0.3174], ["C", 0.6667, 0.6667, 0.3174], ["C", 0.8333, 0.0, 0.3174], ["C", 0.6667, 0.1667, 0.3174], ["C", 0.8333, 0.5, 0.3174], ["C", 0.0, 0.8333, 0.3174], ["C", 0.0, 0.3333, 0.3174], ["H", 0.1667, 0.6667, 0.2971], ["H", 0.3333, 0.0, 0.2971], ["H", 0.1667, 0.1667, 0.2971], ["H", 0.3333, 0.5, 0.2971], ["H", 0.5, 0.8333, 0.2971], ["H", 0.5, 0.3333, 0.2971], ["H", 0.6667, 0.6667, 0.2971], ["H", 0.8333, 0.0, 0.2971], ["H", 0.6667, 0.1667, 0.2971], ["H", 0.8333, 0.5, 0.2971], ["H", 0.0, 0.8333, 0.2971], ["H", 0.0, 0.3333, 0.2971], ["Si", 0.9994, 0.4948, 0.9973], ["Si", 0.1595, 0.8287, 0.9968], ["Si", 0.0036, 0.0046, 0.9977], ["Si", 0.167, 0.333, 0.9996], ["Si", 0.3381, 0.6722, 0.9973], ["Si", 0.3369, 0.1745, 0.9996], ["Si", 0.5009, 0.504, 0.0084], ["Si", 0.6697, 0.834, 0.9984], ["Si", 0.4938, 0.0043, 0.9978], ["Si", 0.6701, 0.3344, 0.0106], ["Si", 0.8205, 0.6524, 0.9988], ["Si", 0.8285, 0.1645, 0.9984], ["C", 0.1665, 0.6648, 0.01], ["C", 0.3276, 0.0004, 0.0107], ["C", 0.1692, 0.1687, 0.0119], ["C", 0.3334, 0.5029, 0.012], ["C", 0.5023, 0.8387, 0.0103], ["C", 0.503, 0.3371, 0.0139], ["C", 0.6671, 0.6687, 0.0131], ["C", 0.8343, 0.0011, 0.0109], ["C", 0.6625, 0.164, 0.0125], ["C", 0.838, 0.5001, 0.013], ["C", 0.9918, 0.8276, 0.0096], ["C", 0.9978, 0.3307, 0.0112], ["Si", 0.1671, 0.6667, 0.0465], ["Si", 0.3309, 0.9986, 0.0469], ["Si", 0.1659, 0.1657, 0.0475], ["Si", 0.3324, 0.5011, 0.0485], ["Si", 0.4999, 0.8347, 0.0467], ["Si", 0.4992, 0.3329, 0.05], ["Si", 0.668, 0.6689, 0.0489], ["Si", 0.8342, 0.0007, 0.0469], ["Si", 0.6661, 0.1644, 0.0487], ["Si", 0.8365, 0.5018, 0.0489], ["Si", 0.9988, 0.8327, 0.0465], ["Si", 0.9997, 0.3325, 0.0471], ["C", 0.1667, 0.5, 0.0597], ["C", 0.3333, 0.8333, 0.0597], ["C", 0.1667, 1.0, 0.0597], ["C", 0.3333, 0.3333, 0.0597], ["C", 0.5, 0.6667, 0.0597], ["C", 0.5, 0.1667, 0.0597], ["C", 0.6667, 0.5, 0.0597], ["C", 0.8333, 0.8333, 0.0597], ["C", 0.6667, 1.0, 0.0597], ["C", 0.8333, 0.3333, 0.0597], ["C", 0.0, 0.6667, 0.0597], ["C", 0.0, 0.1667, 0.0597], ["Si", 0.1667, 0.5, 0.0957], ["Si", 0.3333, 0.8333, 0.0957], ["Si", 0.1667, 1.0, 0.0957], ["Si", 0.3333, 0.3333, 0.0957], ["Si", 0.5, 0.6667, 0.0957], ["Si", 0.5, 0.1667, 0.0957], ["Si", 0.6667, 0.5, 0.0957], ["Si", 0.8333, 0.8333, 0.0957], ["Si", 0.6667, 1.0, 0.0957], ["Si", 0.8333, 0.3333, 0.0957], ["Si", 0.0, 0.6667, 0.0957], ["Si", 0.0, 0.1667, 0.0957], ["C", 0.1667, 0.6667, 0.1077], ["C", 0.3333, 0.0, 0.1077], ["C", 0.1667, 0.1667, 0.1077], ["C", 0.3333, 0.5, 0.1077], ["C", 0.5, 0.8333, 0.1077], ["C", 0.5, 0.3333, 0.1077], ["C", 0.6667, 0.6667, 0.1077], ["C", 0.8333, 0.0, 0.1077], ["C", 0.6667, 0.1667, 0.1077], ["C", 0.8333, 0.5, 0.1077], ["C", 0.0, 0.8333, 0.1077], ["C", 0.0, 0.3333, 0.1077], ["Si", 0.1667, 0.6667, 0.1436], ["Si", 0.3333, 0.0, 0.1436], ["Si", 0.1667, 0.1667, 0.1436], ["Si", 0.3333, 0.5, 0.1436], ["Si", 0.5, 0.8333, 0.1436], ["Si", 0.5, 0.3333, 0.1436], ["Si", 0.6667, 0.6667, 0.1436], ["Si", 0.8333, 0.0, 0.1436], ["Si", 0.6667, 0.1667, 0.1436], ["Si", 0.8333, 0.5, 0.1436], ["Si", 0.0, 0.8333, 0.1436], ["Si", 0.0, 0.3333, 0.1436], ["C", 1.0, 0.5, 0.1554], ["C", 0.1667, 0.8333, 0.1554], ["C", 0.0, 0.0, 0.1554], ["C", 0.1667, 0.3333, 0.1554], ["C", 0.3333, 0.6667, 0.1554], ["C", 0.3333, 0.1667, 0.1554], ["C", 0.5, 0.5, 0.1554], ["C", 0.6667, 0.8333, 0.1554], ["C", 0.5, 1.0, 0.1554], ["C", 0.6667, 0.3333, 0.1554], ["C", 0.8333, 0.6667, 0.1554], ["C", 0.8333, 0.1667, 0.1554], ["Si", 1.0, 0.5, 0.1914], ["Si", 0.1667, 0.8333, 0.1914], ["Si", 0.0, 0.0, 0.1914], ["Si", 0.1667, 0.3333, 0.1914], ["Si", 0.3333, 0.6667, 0.1914], ["Si", 0.3333, 0.1667, 0.1914], ["Si", 0.5, 0.5, 0.1914], ["Si", 0.6667, 0.8333, 0.1914], ["Si", 0.5, 1.0, 0.1914], ["Si", 0.6667, 0.3333, 0.1914], ["Si", 0.8333, 0.6667, 0.1914], ["Si", 0.8333, 0.1667, 0.1914], ["C", 0.1667, 0.6667, 0.2034], ["C", 0.3333, 0.0, 0.2034], ["C", 0.1667, 0.1667, 0.2034], ["C", 0.3333, 0.5, 0.2034], ["C", 0.5, 0.8333, 0.2034], ["C", 0.5, 0.3333, 0.2034], ["C", 0.6667, 0.6667, 0.2034], ["C", 0.8333, 0.0, 0.2034], ["C", 0.6667, 0.1667, 0.2034], ["C", 0.8333, 0.5, 0.2034], ["C", 0.0, 0.8333, 0.2034], ["C", 0.0, 0.3333, 0.2034], ["H", 0.1667, 0.6667, 0.2237], ["H", 0.3333, 0.0, 0.2237], ["H", 0.1667, 0.1667, 0.2237], ["H", 0.3333, 0.5, 0.2237], ["H", 0.5, 0.8333, 0.2237], ["H", 0.5, 0.3333, 0.2237], ["H", 0.6667, 0.6667, 0.2237], ["H", 0.8333, 0.0, 0.2237], ["H", 0.6667, 0.1667, 0.2237], ["H", 0.8333, 0.5, 0.2237], ["H", 0.0, 0.8333, 0.2237], ["H", 0.0, 0.3333, 0.2237], ["Ba", 1.0, 0.2303, 0.9372], ["O", 0.5941, 0.8288, 0.8809], ["O", 0.9675, 0.9276, 0.6599], ["O", 0.3339, 0.8687, 0.9096], ["Ba", 0.357, 0.4858, 0.6802], ["Ga", 0.235, 0.1096, 0.8203], ["Ba", 0.414, 0.4614, 0.9435], ["O", 0.6966, 0.1365, 0.6153], ["O", 0.7678, 0.5941, 0.9701], ["Ba", 0.5014, 0.8768, 0.6414], ["O", 0.8357, 0.9958, 0.9171], ["Ba", 0.0196, 0.817, 0.5901], ["O", 0.4979, 0.5064, 0.5531], ["O", 0.8414, 0.1828, 0.5523], ["O", 0.315, 0.9117, 0.6718], ["O", 0.6899, 0.5964, 0.834], ["Ba", 0.0949, 0.7687, 0.7031], ["Ba", 0.1737, 0.0963, 0.7546], ["O", 0.5179, 0.8177, 0.7491], ["Ba", 0.9627, 0.3775, 0.7011], ["O", 0.2375, 0.4209, 0.9101], ["O", 0.9994, 0.4478, 0.7537], ["O", 0.9135, 0.0184, 0.7413], ["O", 0.1732, 0.8374, 0.5525], ["Ba", 0.762, 0.6644, 0.6465], ["Ga", 0.7921, 0.9125, 0.8856], ["O", 0.5786, 0.7368, 0.6718], ["O", 0.3345, 0.6292, 0.6176], ["Ba", 0.24, 0.0552, 0.6453], ["Ba", 0.6692, 0.3249, 0.95], ["Ba", 0.1368, 0.6255, 0.6447], ["O", 0.173, 0.3352, 0.5527], ["O", 0.6774, 0.8102, 0.9685], ["O", 0.824, 0.7523, 0.8891], ["O", 0.6819, 0.6966, 0.5998], ["O", 0.8268, 0.6642, 0.5525], ["Ba", 0.5221, 0.4391, 0.8014], ["Ba", 0.4577, 0.1164, 0.5855], ["O", 0.6457, 0.8062, 0.5506], ["Ba", 0.8042, 0.9183, 0.6968], ["O", 0.0384, 0.5247, 0.5521], ["Ba", 0.7644, 0.9965, 0.5833], ["Ba", 0.5741, 0.5667, 0.8749], ["O", 0.3136, 0.1684, 0.5524], ["O", 0.2608, 0.2877, 0.8336], ["Ba", 0.9471, 0.8084, 0.8445], ["Ba", 0.2848, 0.5675, 0.7448], ["O", 0.2409, 0.0043, 0.8484], ["Ba", 0.8837, 0.8046, 0.9392], ["Ba", 0.7312, 0.8321, 0.7717], ["O", 0.3513, 0.3843, 0.7276], ["Ba", 0.9473, 0.1634, 0.8214], ["O", 0.1693, 0.8524, 0.7487], ["Ba", 0.4263, 0.9284, 0.8684], ["Ba", 0.6005, 0.4047, 0.7271], ["Ba", 0.5783, 0.9067, 0.9356], ["Ba", 0.2915, 0.0417, 0.9362], ["Ba", 0.6888, 0.3055, 0.6529], ["O", 0.1409, 0.1491, 0.6012], ["Ga", 0.6647, 0.6575, 0.5665], ["O", 0.7133, 0.5682, 0.7651], ["O", 0.996, 0.0043, 0.5528], ["O", 0.4988, 0.3072, 0.9163], ["O", 0.9765, 0.4811, 0.967], ["O", 0.0483, 0.0073, 0.8049], ["O", 0.1509, 0.8225, 0.9661], ["O", 0.0204, 0.0237, 0.9672], ["Ba", 0.298, 0.7089, 0.574], ["O", 0.7257, 0.054, 0.7955], ["O", 0.6482, 0.3237, 0.5531], ["Ba", 0.2067, 0.211, 0.8777], ["O", 0.3814, 0.2269, 0.9706], ["O", 0.0946, 0.3691, 0.6606], ["O", 0.3695, 0.1607, 0.7948], ["O", 0.7458, 0.1109, 0.6805], ["Ba", 0.1745, 0.6287, 0.9325], ["Ba", 0.9694, 0.6377, 0.7733], ["O", 0.1864, 0.3501, 0.9697], ["O", 0.4711, 0.3409, 0.6443], ["O", 0.8382, 0.5168, 0.6867], ["O", 0.5002, 0.974, 0.5528], ["O", 0.5623, 0.1571, 0.7393], ["O", 0.2145, 0.6159, 0.7022], ["O", 0.9276, 0.0323, 0.8618], ["O", 0.9121, 0.5713, 0.6207], ["Ba", 0.3913, 0.4426, 0.6071], ["O", 0.4958, 0.0317, 0.9675], ["Ba", 0.8067, 0.1837, 0.7546], ["Ba", 0.8482, 0.3901, 0.5837], ["Ba", 0.942, 0.1481, 0.641], ["O", 0.799, 0.1606, 0.9685], ["Ga", 0.1532, 0.1689, 0.5671], ["Ba", 0.4469, 0.9859, 0.7761], ["Ba", 0.4903, 0.9426, 0.7079], ["O", 0.3532, 0.6713, 0.9668], ["O", 0.2721, 0.8895, 0.6101]]}, "structure_after_r2scan": {"lattice_angstrom": [[9.228, 5.328, 0.0], [-9.228, 5.328, 0.0], [0.0, 0.0, 52.617]], "sites_fractional": [["Si", 0.0063, 0.502, 0.522], ["Si", 0.1691, 0.8378, 0.5219], ["Si", 0.9963, 0.9971, 0.5209], ["Si", 0.1628, 0.3309, 0.5217], ["Si", 0.333, 0.6661, 0.5124], ["Si", 0.3309, 0.1666, 0.5212], ["Si", 0.5006, 0.4983, 0.5216], ["Si", 0.6648, 0.8283, 0.5198], ["Si", 0.5009, 0.9989, 0.5221], ["Si", 0.6634, 0.33, 0.5226], ["Si", 0.8351, 0.6639, 0.5207], ["Si", 0.8332, 0.1692, 0.5217], ["C", 0.1679, 0.67, 0.5083], ["C", 0.3355, 0.002, 0.5095], ["C", 0.1638, 0.1653, 0.509], ["C", 0.3325, 0.4974, 0.5094], ["C", 0.5009, 0.8331, 0.5081], ["C", 0.4982, 0.3328, 0.5095], ["C", 0.6667, 0.6632, 0.5086], ["C", 0.8306, 0.9986, 0.5093], ["C", 0.6654, 0.1653, 0.5094], ["C", 0.8349, 0.4974, 0.51], ["C", 0.0001, 0.8325, 0.5092], ["C", 0.0011, 0.3343, 0.5091], ["Si", 0.1658, 0.6674, 0.4722], ["Si", 0.334, 0.0012, 0.4736], ["Si", 0.1655, 0.1659, 0.4733], ["Si", 0.333, 0.4983, 0.4724], ["Si", 0.5009, 0.8346, 0.472], ["Si", 0.5003, 0.3332, 0.4735], ["Si", 0.6672, 0.6655, 0.473], ["Si", 0.8332, 0.9999, 0.4734], ["Si", 0.6662, 0.1669, 0.4737], ["Si", 0.8332, 0.4985, 0.4738], ["Si", 0.0002, 0.8335, 0.4733], ["Si", 0.9994, 0.3329, 0.4734], ["C", 0.1667, 0.5, 0.4611], ["C", 0.3333, 0.8333, 0.4611], ["C", 0.1667, 1.0, 0.4611], ["C", 0.3333, 0.3333, 0.4611], ["C", 0.5, 0.6667, 0.4611], ["C", 0.5, 0.1667, 0.4611], ["C", 0.6667, 0.5, 0.4611], ["C", 0.8333, 0.8333, 0.4611], ["C", 0.6667, 1.0, 0.4611], ["C", 0.8333, 0.3333, 0.4611], ["C", 0.0, 0.6667, 0.4611], ["C", 0.0, 0.1667, 0.4611], ["Si", 0.1667, 0.5, 0.4251], ["Si", 0.3333, 0.8333, 0.4251], ["Si", 0.1667, 1.0, 0.4251], ["Si", 0.3333, 0.3333, 0.4251], ["Si", 0.5, 0.6667, 0.4251], ["Si", 0.5, 0.1667, 0.4251], ["Si", 0.6667, 0.5, 0.4251], ["Si", 0.8333, 0.8333, 0.4251], ["Si", 0.6667, 1.0, 0.4251], ["Si", 0.8333, 0.3333, 0.4251], ["Si", 0.0, 0.6667, 0.4251], ["Si", 0.0, 0.1667, 0.4251], ["C", 0.1667, 0.6667, 0.4131], ["C", 0.3333, 0.0, 0.4131], ["C", 0.1667, 0.1667, 0.4131], ["C", 0.3333, 0.5, 0.4131], ["C", 0.5, 0.8333, 0.4131], ["C", 0.5, 0.3333, 0.4131], ["C", 0.6667, 0.6667, 0.4131], ["C", 0.8333, 0.0, 0.4131], ["C", 0.6667, 0.1667, 0.4131], ["C", 0.8333, 0.5, 0.4131], ["C", 0.0, 0.8333, 0.4131], ["C", 0.0, 0.3333, 0.4131], ["Si", 0.1667, 0.6667, 0.3773], ["Si", 0.3333, 0.0, 0.3773], ["Si", 0.1667, 0.1667, 0.3773], ["Si", 0.3333, 0.5, 0.3773], ["Si", 0.5, 0.8333, 0.3773], ["Si", 0.5, 0.3333, 0.3773], ["Si", 0.6667, 0.6667, 0.3773], ["Si", 0.8333, 0.0, 0.3773], ["Si", 0.6667, 0.1667, 0.3773], ["Si", 0.8333, 0.5, 0.3773], ["Si", 0.0, 0.8333, 0.3773], ["Si", 0.0, 0.3333, 0.3773], ["C", 1.0, 0.5, 0.3654], ["C", 0.1667, 0.8333, 0.3654], ["C", 0.0, 0.0, 0.3654], ["C", 0.1667, 0.3333, 0.3654], ["C", 0.3333, 0.6667, 0.3654], ["C", 0.3333, 0.1667, 0.3654], ["C", 0.5, 0.5, 0.3654], ["C", 0.6667, 0.8333, 0.3654], ["C", 0.5, 1.0, 0.3654], ["C", 0.6667, 0.3333, 0.3654], ["C", 0.8333, 0.6667, 0.3654], ["C", 0.8333, 0.1667, 0.3654], ["Si", 1.0, 0.5, 0.3294], ["Si", 0.1667, 0.8333, 0.3294], ["Si", 0.0, 0.0, 0.3294], ["Si", 0.1667, 0.3333, 0.3294], ["Si", 0.3333, 0.6667, 0.3294], ["Si", 0.3333, 0.1667, 0.3294], ["Si", 0.5, 0.5, 0.3294], ["Si", 0.6667, 0.8333, 0.3294], ["Si", 0.5, 1.0, 0.3294], ["Si", 0.6667, 0.3333, 0.3294], ["Si", 0.8333, 0.6667, 0.3294], ["Si", 0.8333, 0.1667, 0.3294], ["C", 0.1667, 0.6667, 0.3174], ["C", 0.3333, 0.0, 0.3174], ["C", 0.1667, 0.1667, 0.3174], ["C", 0.3333, 0.5, 0.3174], ["C", 0.5, 0.8333, 0.3174], ["C", 0.5, 0.3333, 0.3174], ["C", 0.6667, 0.6667, 0.3174], ["C", 0.8333, 0.0, 0.3174], ["C", 0.6667, 0.1667, 0.3174], ["C", 0.8333, 0.5, 0.3174], ["C", 0.0, 0.8333, 0.3174], ["C", 0.0, 0.3333, 0.3174], ["H", 0.1667, 0.6667, 0.2971], ["H", 0.3333, 0.0, 0.2971], ["H", 0.1667, 0.1667, 0.2971], ["H", 0.3333, 0.5, 0.2971], ["H", 0.5, 0.8333, 0.2971], ["H", 0.5, 0.3333, 0.2971], ["H", 0.6667, 0.6667, 0.2971], ["H", 0.8333, 0.0, 0.2971], ["H", 0.6667, 0.1667, 0.2971], ["H", 0.8333, 0.5, 0.2971], ["H", 0.0, 0.8333, 0.2971], ["H", 0.0, 0.3333, 0.2971], ["Si", 0.998, 0.4943, 0.9979], ["Si", 0.16, 0.8283, 0.9969], ["Si", 0.0034, 0.0042, 0.9977], ["Si", 0.1662, 0.3332, 0.9994], ["Si", 0.3388, 0.6711, 0.9977], ["Si", 0.3358, 0.1735, 0.9996], ["Si", 0.5012, 0.5035, 0.0082], ["Si", 0.67, 0.8334, 0.9986], ["Si", 0.4944, 0.003, 0.9979], ["Si", 0.6694, 0.334, 0.01], ["Si", 0.8193, 0.6514, 0.9992], ["Si", 0.8294, 0.1643, 0.9985], ["C", 0.1668, 0.6646, 0.0099], ["C", 0.3278, 0.9997, 0.0105], ["C", 0.1686, 0.1686, 0.0118], ["C", 0.3333, 0.502, 0.012], ["C", 0.5026, 0.838, 0.0103], ["C", 0.502, 0.3358, 0.014], ["C", 0.6667, 0.6683, 0.0133], ["C", 0.8347, 0.0008, 0.011], ["C", 0.663, 0.1641, 0.0124], ["C", 0.837, 0.4995, 0.0133], ["C", 0.9924, 0.8274, 0.0095], ["C", 0.9979, 0.3306, 0.0113], ["Si", 0.1672, 0.6666, 0.0464], ["Si", 0.3307, 0.9984, 0.0468], ["Si", 0.1657, 0.1656, 0.0473], ["Si", 0.3326, 0.5009, 0.0484], ["Si", 0.5, 0.8347, 0.0467], ["Si", 0.4992, 0.3328, 0.05], ["Si", 0.6676, 0.6686, 0.0489], ["Si", 0.8342, 0.0006, 0.0468], ["Si", 0.6663, 0.1647, 0.0486], ["Si", 0.8361, 0.5013, 0.0489], ["Si", 0.9985, 0.8324, 0.0464], ["Si", 0.9997, 0.3322, 0.0471], ["C", 0.1667, 0.5, 0.0597], ["C", 0.3333, 0.8333, 0.0597], ["C", 0.1667, 1.0, 0.0597], ["C", 0.3333, 0.3333, 0.0597], ["C", 0.5, 0.6667, 0.0597], ["C", 0.5, 0.1667, 0.0597], ["C", 0.6667, 0.5, 0.0597], ["C", 0.8333, 0.8333, 0.0597], ["C", 0.6667, 1.0, 0.0597], ["C", 0.8333, 0.3333, 0.0597], ["C", 0.0, 0.6667, 0.0597], ["C", 0.0, 0.1667, 0.0597], ["Si", 0.1667, 0.5, 0.0957], ["Si", 0.3333, 0.8333, 0.0957], ["Si", 0.1667, 1.0, 0.0957], ["Si", 0.3333, 0.3333, 0.0957], ["Si", 0.5, 0.6667, 0.0957], ["Si", 0.5, 0.1667, 0.0957], ["Si", 0.6667, 0.5, 0.0957], ["Si", 0.8333, 0.8333, 0.0957], ["Si", 0.6667, 1.0, 0.0957], ["Si", 0.8333, 0.3333, 0.0957], ["Si", 0.0, 0.6667, 0.0957], ["Si", 0.0, 0.1667, 0.0957], ["C", 0.1667, 0.6667, 0.1077], ["C", 0.3333, 0.0, 0.1077], ["C", 0.1667, 0.1667, 0.1077], ["C", 0.3333, 0.5, 0.1077], ["C", 0.5, 0.8333, 0.1077], ["C", 0.5, 0.3333, 0.1077], ["C", 0.6667, 0.6667, 0.1077], ["C", 0.8333, 0.0, 0.1077], ["C", 0.6667, 0.1667, 0.1077], ["C", 0.8333, 0.5, 0.1077], ["C", 0.0, 0.8333, 0.1077], ["C", 0.0, 0.3333, 0.1077], ["Si", 0.1667, 0.6667, 0.1436], ["Si", 0.3333, 0.0, 0.1436], ["Si", 0.1667, 0.1667, 0.1436], ["Si", 0.3333, 0.5, 0.1436], ["Si", 0.5, 0.8333, 0.1436], ["Si", 0.5, 0.3333, 0.1436], ["Si", 0.6667, 0.6667, 0.1436], ["Si", 0.8333, 0.0, 0.1436], ["Si", 0.6667, 0.1667, 0.1436], ["Si", 0.8333, 0.5, 0.1436], ["Si", 0.0, 0.8333, 0.1436], ["Si", 0.0, 0.3333, 0.1436], ["C", 1.0, 0.5, 0.1554], ["C", 0.1667, 0.8333, 0.1554], ["C", 0.0, 0.0, 0.1554], ["C", 0.1667, 0.3333, 0.1554], ["C", 0.3333, 0.6667, 0.1554], ["C", 0.3333, 0.1667, 0.1554], ["C", 0.5, 0.5, 0.1554], ["C", 0.6667, 0.8333, 0.1554], ["C", 0.5, 1.0, 0.1554], ["C", 0.6667, 0.3333, 0.1554], ["C", 0.8333, 0.6667, 0.1554], ["C", 0.8333, 0.1667, 0.1554], ["Si", 1.0, 0.5, 0.1914], ["Si", 0.1667, 0.8333, 0.1914], ["Si", 0.0, 0.0, 0.1914], ["Si", 0.1667, 0.3333, 0.1914], ["Si", 0.3333, 0.6667, 0.1914], ["Si", 0.3333, 0.1667, 0.1914], ["Si", 0.5, 0.5, 0.1914], ["Si", 0.6667, 0.8333, 0.1914], ["Si", 0.5, 1.0, 0.1914], ["Si", 0.6667, 0.3333, 0.1914], ["Si", 0.8333, 0.6667, 0.1914], ["Si", 0.8333, 0.1667, 0.1914], ["C", 0.1667, 0.6667, 0.2034], ["C", 0.3333, 0.0, 0.2034], ["C", 0.1667, 0.1667, 0.2034], ["C", 0.3333, 0.5, 0.2034], ["C", 0.5, 0.8333, 0.2034], ["C", 0.5, 0.3333, 0.2034], ["C", 0.6667, 0.6667, 0.2034], ["C", 0.8333, 0.0, 0.2034], ["C", 0.6667, 0.1667, 0.2034], ["C", 0.8333, 0.5, 0.2034], ["C", 0.0, 0.8333, 0.2034], ["C", 0.0, 0.3333, 0.2034], ["H", 0.1667, 0.6667, 0.2237], ["H", 0.3333, 0.0, 0.2237], ["H", 0.1667, 0.1667, 0.2237], ["H", 0.3333, 0.5, 0.2237], ["H", 0.5, 0.8333, 0.2237], ["H", 0.5, 0.3333, 0.2237], ["H", 0.6667, 0.6667, 0.2237], ["H", 0.8333, 0.0, 0.2237], ["H", 0.6667, 0.1667, 0.2237], ["H", 0.8333, 0.5, 0.2237], ["H", 0.0, 0.8333, 0.2237], ["H", 0.0, 0.3333, 0.2237], ["Ba", 0.9988, 0.2166, 0.9367], ["O", 0.5929, 0.803, 0.8802], ["O", 0.982, 0.9254, 0.6636], ["O", 0.3315, 0.8587, 0.9099], ["Ba", 0.3688, 0.4835, 0.6767], ["Ga", 0.2321, 0.0904, 0.818], ["Ba", 0.4128, 0.4541, 0.943], ["O", 0.6992, 0.1287, 0.6153], ["O", 0.7645, 0.5907, 0.9706], ["Ba", 0.5094, 0.8756, 0.6439], ["O", 0.8312, 0.9813, 0.9165], ["Ba", 0.019, 0.8083, 0.5896], ["O", 0.501, 0.5085, 0.5531], ["O", 0.8399, 0.1783, 0.5521], ["O", 0.3498, 0.946, 0.6722], ["O", 0.706, 0.56, 0.8358], ["Ba", 0.1173, 0.785, 0.6989], ["Ba", 0.214, 0.1442, 0.749], ["O", 0.5489, 0.8561, 0.7463], ["Ba", 0.9788, 0.3813, 0.7001], ["O", 0.2347, 0.3781, 0.9093], ["O", 0.0533, 0.5097, 0.7541], ["O", 0.9436, 0.0729, 0.742], ["O", 0.1742, 0.8365, 0.5522], ["Ba", 0.7744, 0.6673, 0.6473], ["Ga", 0.7899, 0.8881, 0.8859], ["O", 0.6014, 0.7344, 0.6717], ["O", 0.3479, 0.6277, 0.6176], ["Ba", 0.2497, 0.0602, 0.6442], ["Ba", 0.6793, 0.3251, 0.9511], ["Ba", 0.1423, 0.6154, 0.6432], ["O", 0.1732, 0.3308, 0.5528], ["O", 0.6795, 0.8101, 0.9687], ["O", 0.8291, 0.7335, 0.8906], ["O", 0.6963, 0.7027, 0.5994], ["O", 0.8286, 0.6642, 0.552], ["Ba", 0.5752, 0.4374, 0.7982], ["Ba", 0.4624, 0.1157, 0.5857], ["O", 0.6466, 0.8072, 0.5507], ["Ba", 0.8071, 0.9244, 0.6995], ["O", 0.0405, 0.5243, 0.552], ["Ba", 0.7739, 0.9948, 0.5837], ["Ba", 0.5845, 0.5334, 0.8766], ["O", 0.3161, 0.1667, 0.5524], ["O", 0.2382, 0.2521, 0.8344], ["Ba", 0.9526, 0.7872, 0.8446], ["Ba", 0.3202, 0.6044, 0.739], ["O", 0.2536, 0.9759, 0.8432], ["Ba", 0.886, 0.7985, 0.9402], ["Ba", 0.7641, 0.8731, 0.771], ["O", 0.3778, 0.4013, 0.7243], ["Ba", 0.957, 0.1493, 0.8241], ["O", 0.2148, 0.9028, 0.7413], ["Ba", 0.4171, 0.891, 0.8673], ["Ba", 0.6441, 0.4507, 0.7253], ["Ba", 0.5783, 0.9006, 0.9358], ["Ba", 0.3005, 0.0398, 0.9367], ["Ba", 0.698, 0.305, 0.6515], ["O", 0.1378, 0.1396, 0.6007], ["Ga", 0.6691, 0.6597, 0.5663], ["O", 0.7549, 0.6158, 0.7641], ["O", 0.9962, 0.0006, 0.5524], ["O", 0.5234, 0.3161, 0.916], ["O", 0.9719, 0.4809, 0.9676], ["O", 0.0394, 0.9753, 0.805], ["O", 0.1525, 0.821, 0.966], ["O", 0.0219, 0.0223, 0.9672], ["Ba", 0.3049, 0.7157, 0.5744], ["O", 0.7395, 0.0793, 0.7963], ["O", 0.6502, 0.3226, 0.5531], ["Ba", 0.208, 0.1798, 0.8779], ["O", 0.3801, 0.2262, 0.9705], ["O", 0.098, 0.3608, 0.6588], ["O", 0.3656, 0.1661, 0.7921], ["O", 0.7568, 0.115, 0.6799], ["Ba", 0.1697, 0.6256, 0.9356], ["Ba", 0.0251, 0.7111, 0.7704], ["O", 0.1831, 0.353, 0.9693], ["O", 0.4787, 0.3372, 0.641], ["O", 0.8445, 0.5141, 0.6862], ["O", 0.4993, 0.9744, 0.5525], ["O", 0.6142, 0.2158, 0.7439], ["O", 0.2236, 0.6168, 0.6959], ["O", 0.9309, 0.0061, 0.8626], ["O", 0.9146, 0.5621, 0.6204], ["Ba", 0.3968, 0.439, 0.6047], ["O", 0.4964, 0.0283, 0.9675], ["Ba", 0.8577, 0.2471, 0.7594], ["Ba", 0.8521, 0.3831, 0.5833], ["Ba", 0.9402, 0.1338, 0.642], ["O", 0.8019, 0.16, 0.9684], ["Ga", 0.1533, 0.163, 0.5667], ["Ba", 0.4813, 0.0146, 0.7772], ["Ba", 0.518, 0.006, 0.7105], ["O", 0.3562, 0.6706, 0.9671], ["O", 0.2741, 0.8811, 0.6097]]}, "definitions": "The barrier for holes is the channel's valence edge less the insulator's, and that for electrons is the insulator's conduction edge less the channel's. By our own rule, the glass's valence edge passes over one filled level for every 20 anions, which in oxides usually puts it 0.2 to 0.7 eV under the highest, and with nitrogen can put it further. Its conduction edge passes over up to as many empty levels that are spread over fewer than ten atoms.", "run_times": ["r²SCAN and HSE06 on the channel's crystal (8 atoms): 8 s on 16 vCPUs (Intel Xeon).", "melt, quench and vibrations of the glass with PET-MAD, 6 runs (92 atoms): 1,578 to 1,621 s each on 4 vCPUs (AMD EPYC).", "r²SCAN relaxation of the glass in the DFT code, 6 runs (92 atoms): 370 to 1,629 s each on 16 vCPUs (Intel Xeon).", "levels of the glass in the DFT code, once with HSE06 and twice with dielectric-dependent PBE0, 6 runs (92 atoms): 443 to 630 s each on 16 vCPUs (Intel Xeon).", "melt and quench of the insulator on the channel with PET-MAD, 10 runs (264 atoms): 776 to 1,797 s each on 16 vCPUs (AMD EPYC, Intel Xeon).", "r²SCAN relaxation of the stack in the DFT code, 10 runs (360 atoms): 329 to 662 s each on 16 vCPUs (Intel Xeon)."]}